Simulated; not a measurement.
{"formula": "AgAsSe2", "space_group": "R-3m", "property": "a calculation that gave no result", "of": "the paramagnet's gap, local moments and mass enhancement, from its d electrons' repulsion", "method": {"name": "DFT+DMFT, starting from the crystal as relaxed in r²SCAN", "program": "Quantum ESPRESSO 7.5", "settings": {"double_counting": "fixed", "bands": "pbesol", "kelvin": 600, "anion_u": true}, "in_general": "Dynamical mean-field theory solves open d shells' density–density repulsion by quantum Monte Carlo, without magnetic order, spin–orbit coupling or correlations between atoms. It starts from DFT, with a fixed U lowering anions' p levels. U is from linear response (±0.5 eV), and J 70% of the atom's. Gaps are mostly within 1 eV of measurement (Fe₂O₃'s is nearly doubled), γ within about threefold. Some Mott insulators stay metallic. This calculation starts from PBEsol's bands. In our tests its gaps on r²SCAN's and PBEsol's bands differed by up to about 0.8 eV, either way. On r²SCAN's its γ was lower in 9 of 10 metals, typically by 15%, and so further below measurement in 8. On r²SCAN's bands over a third of the high-spin oxides of Mn, Fe and Co didn't settle, and so got no values. On PBEsol's, the fluoride MnF₂'s gap is 2 to 4 eV too narrow. Quantum ESPRESSO gives the bands and U. TRIQS gives the orbitals and lattice sums, and w2dynamics the Monte Carlo, which TRIQS repeats. Our own scripts run the loop, fit the self-energy, and derive gaps, masses and γ."}, "notes": ["Its times may leave out other runs that it had begun."], "structure": {"cell": {"a": 3.892, "c": 19.619}, "sites": [["Ag", "3a", 0, 0, 0], ["As", "3b", 0, 0, 0.5], ["Se", "6c", 0, 0, 0.2454]], "relaxed_in": "r²SCAN", "starting_structure": "a measured one from the Crystallography Open Database"}, "notes_on_the_results": {"notes": ["In PBEsol without spin, the d shell of Ag has under 0.25 states in the nearest 1.5 eV of the filled bands or of the empty ones. That is this method's cut-off, so it finds no open shell to correlate."]}, "run_times": {"this_calculation": ["Quantum ESPRESSO, PBEsol ground state with its orbital projections (4 atoms): 8 s on 16 vCPUs (AMD EPYC)."]}}